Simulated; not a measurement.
{"formula": "ScPd", "space_group": "Pm-3m", "property": "phonon-limited electrical resistivity", "method": {"name": "Harmonic phonons and their coupling to the electrons by linear response in r²SCAN, without spin–orbit coupling, and then the Boltzmann equation, whose result our own script scales to the converged plasma energy", "program": "dft", "known_error": "In our tests it gave 0.35 to 1.6 times the measured resistivities of 37 compounds, and typically 0.85 times."}, "notes": ["The mesh of phonons stands for a supercell 14 Å wide. The electrons' smearing of 0.4 eV, with which the phonons were calculated, can hide a weak charge-density wave.", "The wire is a square one, whose walls scatter every electron diffusely.", "In our tests on 20 superconductors, λ in r²SCAN was typically 1.5 times the value inferred from experiment."], "caution": "The crystal's structure or ground state is in some doubt; see the notes after the results.", "values": {"resistivity_300K_microohm_cm": 11, "resistivity_rise_300K_percent_per_K": 0.35, "resistivity_77K_microohm_cm": 2.2, "resistivity_of_8nm_wire_along_best_of_three_axes_300K_microohm_cm": 16, "current_weighted_mean_free_path_300K_nm": 7.7, "drude_lifetime_300K_fs": 9.9, "electronic_thermal_conductivity_by_wiedemann_franz_300K_W_per_m_K": 68, "plasma_energy_eV": 6.8, "root_mean_square_fermi_speed_1e6_m_per_s": 0.72, "states_of_both_spins_at_fermi_level_per_eV_per_atom": 0.6, "electron_phonon_coupling_lambda": 0.35, "transport_electron_phonon_coupling": 0.45, "phonon_energy_below_which_half_of_the_transport_coupling_lies_meV": 8.4}, "structure": {"cell": {"a": 3.294}, "sites": [["Sc", "1a", 0, 0, 0], ["Pd", "1b", 0.5, 0.5, 0.5]], "relaxed_in": "r²SCAN", "starting_structure": "a measured one from the Crystallography Open Database"}, "ground_state": {"method": "r²SCAN", "program": "dft", "energy_above_hull_meV_per_atom": 0, "magnetic_order": "none"}, "notes_on_the_results": {"notes": ["In μΩ cm, the resistivity is 1207 times the transport coupling, λ_tr, over the square of the plasma energy in eV, times 0.98 for how fully 300 K excites the phonons, and times 0.93 for the rest: the current favours the states that scatter least, and the bands change within kT of the Fermi level. The rise with temperature and the value at 77 K are by Ziman's formula, which at 77 K lay 10 to 80% above the full Boltzmann equation in our tests.", "The mean free path isn't scaled to the converged plasma energy, and its convergence with the mesh for the Fermi surface wasn't checked. With an eighth of the points on the mesh for the Fermi surface, the resistivity comes out within 1%, and the wire's differs by 3%. The full mesh's density of states is within 3% of the converged one. The phonons' own mesh wasn't refined. The phonons were calculated directly at only some of the wavevectors that would double the primitive cell, so an instability there could be missed. They are only interpolated at q = (0.5, 0, 0) and q = (0.5, 0.5, 0) in the reciprocal axes of the cell that is given.", "The remaining notes are on the crystal's structure and ground state.", "Learned potentials relaxed some other structures of this formula and put them higher, and DFT didn't calculate them, so one may still be lower."]}, "run_times": {"this_property": ["r²SCAN single point (2 atoms, 256 k-points): 2 s on 4 vCPUs (AMD EPYC).", "r²SCAN relaxation, 2 runs (2 atoms): 7 s (5,488 k-points, 2 steps) and 10 s (2,916 k-points, 4 steps) on 4 vCPUs (AMD EPYC).", "r²SCAN DFPT electron–phonon coupling with its ground state, Boltzmann resistivity and Eliashberg equations (2 atoms, 1,458 k-points, 54-point q-mesh, 35,152-point fine k- and q-mesh): 17 min on 16 vCPUs (Intel Xeon).", "Together these used 4.4 vCPU-hours."]}}